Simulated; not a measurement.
{"molecule": "AsMe2(NEtMe)", "what": "The cross section and rate for the ionisation of (ethylmethylamino)dimethylarsine by electrons, with its polarisability, in the gas", "formula": "C5H14AsN", "ligands": {"Me": "methyl", "NEtMe": "ethylmethylamido"}, "about": "Each species is calculated as one molecule in vacuum, in its lowest form found. Molecules are chosen to fill series, and some have never been made.", "series": ["The ions of MMe2(NEtMe), in the gas", "The ions of As(NEtMe)X2, in the gas", "The ions of AsMe2X, in the gas"], "method": {"structure": "The lowest form found of the neutral, a singlet, from starts that the learned potential OrbMol-v2 proposed. It was relaxed in ωB97X-D3(BJ), in PySCF.", "cross_section": "The binary-encounter-Bethe (BEB) model of Kim and Rudd (Phys. Rev. A 50, 3954), a formula with no fitted constant, on the binding and kinetic energies of Hartree–Fock orbitals from PySCF 2.15.1. Those are in def2-TZVP. The level with the largest share (72%) of the orbital that ωB97X-D3(BJ)'s ion lacks is moved to ωB97M-V's vertical ionisation energy, as is any that lies above that, and the others keep Hartree–Fock's energies, which are often too deep. The rates depend strongly on those levels, so they're rougher than the peak. It's the total over all the ions that a collision gives, but leaves out excitation followed by autoionisation. Orbitals of like energies are listed together. Atoms beyond Ne have that basis uncontracted, and SBKJC core potentials, after Huo and Kim (Chem. Phys. Lett. 319, 576). Ionisation from those cores is left out.", "on_G₀W₀'s_levels": "The same sum, on ωB97X-D3(BJ)'s orbitals in that basis, with their binding energies from PySCF's G₀W₀ (density-fitted, by analytic continuation), and with no level moved. Each estimates a band of the photoelectron spectrum, without spin–orbit coupling, though beyond about 20 eV a real band often breaks up into satellites. Levels that DFT puts deeper than 40 eV only keep DFT's energies, and are marked so. A level's make-up is Löwdin's, in the free atoms' orbitals.", "dipole_and_polarisability": "ωB97M-V without its VV10 term, in PySCF, with all electrons in x2c-TZVPPall and diffuse functions. The polarisability is the electronic part alone, from the dipole in small static fields."}, "checks_against_measurements": ["On 13 measured peak cross sections of main-group molecules (etchants, CO2 and halides of Si, Ga, Ge and Sn), BEB on Hartree–Fock's levels is off by a mean of 1.54 Å² (20.6%), and it misses the limits that were set beforehand (20% in values, 50% in their differences, and 85% of those with the right sign). Its mean signed error is -9.8%, and its largest is 3.71 Å². Its differences between related molecules are 38% off, and 10 of the 11 that are clearly not zero have the right sign. On those 13, BEB on G₀W₀'s levels is off by 22.7%, and misses the limits too. On 7 more (alcohols, oxides of nitrogen and C2H2), which are too few to judge, the two are off by 12.5% and 20.6%, or 16.1% and 19.5% with a rough value for SiMe4.", "The rates, and the cross sections away from the peak, aren't checked.", "On 240 measured photoelectron bands up to 20 eV, of 50 small closed-shell molecules with no metal (matched in order), G₀W₀ is off by a mean of 0.24 eV (1.6%) and at most 1.0 eV, which passes the limit of 3% that was set beforehand. On 58 measured first bands of closed shells, many with heavy atoms, G₀W₀ is off by a mean of 0.15 eV (1.3%) and at most 0.5 eV, which passes the limit of 3% that was set beforehand. Radicals' aren't checked.", "On 16 measured polarisabilities (of hydrides, halides, three metallocenes and OsO4), ωB97M-V is off by a mean of 0.31 Å³ (3.6%), which passes the limit of 6% that was set beforehand, as do its trends. It had no case like this one, so this counts as unchecked."], "vertical_ionisation_energy_eV": {"ωB97M-V": 7.9, "PBE0-D3(BJ)": 7.72, "r²SCAN-D4": 7.62, "B2GP-PLYP-D3(BJ)": 7.89, "CCSD(T)": 7.99}, "Hartree–Fock_orbitals_[binding_eV,kinetic_eV,electrons]": [[9.1, 24.1, 2], [9.4, 39.6, 2, "moved to the ionisation energy"], [11.9, 29.1, 2], [12.3, 32.8, 2], [13.2, 32.3, 2], [13.9, 30.6, 2], [14.6, 28.4, 4], [14.9, 26.5, 4], [15.4, 30.4, 2], [15.5, 24.7, 2], [16.3, 26.8, 2], [17.0, 25.8, 4], [19.4, 27.5, 2], [22.1, 33.1, 2], [24.6, 36.3, 2], [25.1, 33.3, 2], [26.5, 29.9, 2], [27.3, 34.8, 2], [32.5, 44.4, 2], [305.5, 435.9, 10], [422.7, 601.9, 2]], "BEB_cross_section_Å²": {"8 eV": 0.019, "10 eV": 0.619, "12 eV": 1.41, "15 eV": 3.12, "20 eV": 7.53, "30 eV": 14.0, "50 eV": 19.3, "70 eV": 20.3, "100 eV": 19.6, "200 eV": 15.3, "500 eV": 8.88, "1000 eV": 5.35}, "its_peak": {"eV": 72, "Å²": 20.3}, "BEB_rate_coefficient_for_Maxwellian_electrons_m³_per_s": {"kT = 2 eV": {"value": 7.9e-16, "with_the_methods'_highest_and_lowest_ionisation_energies": [7.7e-16, 8.8e-16]}, "kT = 3 eV": {"value": 5.1e-15, "with_the_methods'_highest_and_lowest_ionisation_energies": [5e-15, 5.4e-15]}, "kT = 5 eV": {"value": 2.9e-14, "with_the_methods'_highest_and_lowest_ionisation_energies": [2.9e-14, 3e-14]}, "kT = 10 eV": {"value": 1.4e-13, "with_the_methods'_highest_and_lowest_ionisation_energies": [1.4e-13, 1.5e-13]}}, "on_G₀W₀'s_levels": {"G₀W₀_levels_[binding_eV,kinetic_eV,electrons,make-up]": [[8.2, 43.8, 2, "65% N 2p"], [8.9, 22.8, 2, "57% As 4p"], [11.2, 30.7, 2, "48% C 2p, 21% As 4p"], [11.6, 31.8, 2, "46% C 2p, 24% H 1s"], [12.4, 33.1, 2, "49% C 2p, 36% H 1s"], [13.0, 31.3, 2, "61% C 2p, 30% H 1s"], [13.8, 28.5, 6, "59% C 2p, 35% H 1s"], [14.1, 26.7, 2, "58% C 2p, 35% H 1s"], [14.3, 31.0, 2, "55% C 2p, 25% H 1s"], [14.5, 25.0, 2, "59% C 2p, 33% H 1s"], [15.0, 26.8, 2, "56% C 2p, 26% H 1s"], [15.7, 28.9, 2, "53% C 2p, 21% H 1s"], [15.8, 23.9, 2, "56% C 2p, 23% H 1s"], [17.7, 29.9, 2, "35% C 2p, 22% H 1s"], [19.7, 33.0, 2, "27% H 1s, 25% C 2s"], [21.9, 35.7, 4, "44% C 2s, 34% H 1s"], [23.1, 31.7, 2, "46% C 2s, 28% H 1s"], [23.8, 33.6, 2, "50% C 2s, 26% H 1s"], [27.5, 44.6, 2, "42% N 2s, 26% C 2s"], [279.6, 435.5, 10, "99% C 1s", "DFT's"], [391.7, 601.4, 2, "100% N 1s", "DFT's"]], "BEB_cross_section_Å²": {"10 eV": 0.56, "12 eV": 1.45, "15 eV": 3.7, "20 eV": 8.83, "30 eV": 16.0, "50 eV": 21.5, "70 eV": 22.4, "100 eV": 21.5, "200 eV": 16.7, "500 eV": 9.61, "1000 eV": 5.78}, "its_peak": {"eV": 70, "Å²": 22.4}, "BEB_rate_coefficient_for_Maxwellian_electrons_m³_per_s": {"kT = 2 eV": 8.1e-16, "kT = 3 eV": 5.6e-15, "kT = 5 eV": 3.3e-14, "kT = 10 eV": 1.6e-13}, "agreement": "Its first level, at 8.21 eV, is 4% above ωB97M-V's vertical ionisation energy. Its peak is 11% above that on Hartree–Fock's levels, and its rate at kT = 3 eV is 10% above theirs."}, "in_ωB97M-V": {"dipole_moment_D": 0.9, "mean_polarisability_Å³": 15.6}, "atoms_in_ωB97X-D3(BJ)_Å": "As 0.000 0.000 0.000; C 1.913 -0.318 0.217; H 2.267 -1.164 -0.390; H 2.126 -0.516 1.277; H 2.456 0.589 -0.091; C -0.003 -0.016 -1.962; H 0.481 0.907 -2.317; H -1.038 -0.030 -2.334; H 0.541 -0.880 -2.370; C -3.080 -1.538 -0.122; C -1.979 -1.732 0.923; N -0.613 -1.693 0.413; C -0.253 -2.817 -0.429; H -2.992 -0.549 -0.603; H -4.077 -1.596 0.344; H -3.035 -2.305 -0.911; H -2.123 -2.700 1.437; H -2.072 -0.952 1.697; H -0.791 -2.853 -1.396; H -0.462 -3.762 0.104; H 0.825 -2.800 -0.649", "run_times": ["ωB97X-D3(BJ) relaxations of a neutral species, with its vibrations, and its single points in four functionals and with spin–orbit coupling, and its ions at that structure, its Hartree–Fock orbitals and its dipole in small fields, in PySCF (21 atoms): 743 s on 8 vCPUs (Intel Xeon).", "ωB97X-D3(BJ) single points of a neutral and its cation, with the neutral's Hartree–Fock orbitals and G0W0 levels, in PySCF (21 atoms): 136 s on 8 vCPUs (Intel Xeon)."]}